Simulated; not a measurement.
{"formula": "ZnTiF6", "space_group": "Fm-3m", "property": "elastic stiffness", "method": {"name": "r²SCAN, from the stresses under strains of about 1% with the atoms relaxed, at 0 K", "program": "dft", "known_error": "In our tests of r²SCAN on semiconductors and insulators without moments, the bulk modulus was typically 6% from the measured one (167 crystals), and the shear modulus 4%, mostly too high (57)."}, "notes": ["The constants are the independent ones, in Voigt's notation.", "The first three moduli are a polycrystal's, as Hill's means of Reuss's and Voigt's bounds, and they give the sound speeds and the Debye temperature. The hydrostatic bulk modulus is a single crystal's, in the limit of zero pressure. The minimum conductivity is Cahill's estimate of what vibrations alone would carry in the same solid fully disordered, at high temperature, and isn't the crystal's.", "An elastically stable crystal can still have unstable vibrations.", "The remaining notes are on the crystal's structure and ground state.", "The gap of a halide in r²SCAN is typically 25 to 35% too narrow, by our tests."], "caution": "Some of these results are doubtful; see the notes after them.", "values": {"bulk_modulus_GPa": 95.8, "shear_modulus_GPa": 37.2, "young_modulus_GPa": 98.9, "poisson_ratio": 0.33, "elastically_stable": true, "elastic_constants_GPa": {"C11": 203, "C12": 42.3, "C44": 21.0}, "density_g_per_cm3": 3.24, "hydrostatic_bulk_modulus_GPa": 95.8, "bulk_modulus_bounds_GPa": [95.8, 95.8], "shear_modulus_bounds_GPa": [29.7, 44.7], "universal_anisotropy_index": 2.5, "bulk_over_shear_modulus": 2.57, "young_moduli_along_x_y_z_GPa": [188, 188, 188], "linear_compressibilities_along_x_y_z_per_TPa": [3.48, 3.48, 3.48], "longitudinal_sound_speed_km_per_s": 6.7, "transverse_sound_speed_km_per_s": 3.39, "mean_sound_speed_km_per_s": 3.8, "debye_temperature_K": 463, "minimum_lattice_thermal_conductivity_W_per_m_K": 1.3}, "structure": {"cell": {"a": 7.756}, "sites": [["Zn", "4a", 0, 0, 0], ["Ti", "4b", 0.5, 0.5, 0.5], ["F", "24e", 0.2591, 0, 0]], "relaxed_in": "r²SCAN", "starting_structure": "a calculated one from the Open Quantum Materials Database"}, "ground_state": {"method": "r²SCAN", "program": "dft", "energy_above_hull_meV_per_atom": 8, "magnetic_order": "none"}, "notes_on_the_results": {"notes": ["The crystal is so anisotropic that its polycrystal's shear modulus, and what follows from that, is only a rough guide.", "The remaining notes are on the crystal's structure and ground state.", "The crystal lies 8 meV per atom above another structure of this formula, one from the Materials Project in space group R-3."]}, "run_times": {"this_property": ["r²SCAN relaxation in a fixed cell for the elastic constants, 2 runs (8 atoms, 6×6×6 k-mesh): 13 s (3 steps) and 16 s (4 steps) on 4 vCPUs (AMD EPYC)."]}}